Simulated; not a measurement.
{"formula": "BiCuP2Se6", "space_group": "R-3", "property": "refractive index and optical absorption", "method": {"name": "r²SCAN with spin–orbit coupling, by independent particles, with the shift that would give HSE06's gap without the coupling, and without excitons, local fields or phonons", "program": "dft", "known_error": "In our tests it missed 15 measured gaps of compounds of Tl, Pb or Bi by 0.4 eV on average, mostly too low, and eight refractive indices were 4% too high."}, "notes": ["Each transition is smeared by 0.1 eV, which limits how well an onset is placed.", "Local fields would lower the index and the absorption most for light polarised perpendicular to its layers. In our tests on four layered semiconductors, that index less the one within the layers was 0.2 to 0.6 too high, so a large birefringence may be half the real one, and a small one many times too small or of the wrong sign.", "The remaining notes are on the crystal's structure and ground state.", "r²SCAN+rVV10 puts Cu's and Ag's filled d levels too high, so such a compound's gap is typically 0.6 to 1.1 eV too narrow, and can close.", "With spin–orbit coupling a gap in r²SCAN+rVV10 is usually too narrow, so it needn't be nearer the real one than the gap without."], "caution": "Some of these results are doubtful; see the notes after them.", "structure": {"cell": {"a": 6.566, "c": 80.957}, "sites": [["Bi", "6c", 0, 0, 0.0454], ["Bi", "6c", 0, 0, 0.2047], ["Cu", "6c", 0, 0, 0.3585], ["Cu", "6c", 0, 0, 0.4423], ["P", "6c", 0, 0, 0.1117], ["P", "6c", 0, 0, 0.1397], ["P", "6c", 0, 0, 0.2769], ["P", "6c", 0, 0, 0.3049], ["Se", "18f", 0.0198, 0.3405, 0.7695], ["Se", "18f", 0.0088, 0.3833, 0.1864], ["Se", "18f", 0.0156, 0.3278, 0.6861], ["Se", "18f", 0.0119, 0.6233, 0.0634]], "relaxed_in": "r²SCAN+rVV10", "starting_structure": "a measured one from the Crystallography Open Database"}, "values": {"refractive_index_at_long_wavelengths": 3.09, "electronic_permittivity": 9.57, "refractive_index_at_589_nm": 3.92, "refractive_index_at_589_nm_by_polarisation": {"across c": 4.21, "along c": 3.26}, "birefringence_at_long_wavelengths": 0.522, "birefringence_at_589_nm": 0.956, "abbe_number": null, "onset_of_direct_absorption_at_1_per_μm_eV": 1.95, "onset_above_band_gap_eV": 0.43, "onset_of_direct_absorption_at_10_per_μm_eV": 2.27, "direct_absorption_at_589_nm_per_μm": 4.7, "efficiency_of_an_ideal_solar_cell_0.5_μm_thick_by_direct_absorption_percent": 18.7}, "ground_state": {"method": "r²SCAN+rVV10", "program": "dft", "energy_above_hull_meV_per_atom": 6, "magnetic_order": "none"}, "notes_on_the_results": {"notes": ["Every transition is moved up by 0.67 eV, which without the coupling would make the least direct gap 2.01 eV, as in HSE06. The coupling narrows r²SCAN's least direct gap by 0.24 eV, to 1.10 eV, which the shift makes 1.77 eV. It narrows r²SCAN's band gap by 0.23 eV, and the same change turns the 1.74 eV in HSE06 into 1.51 eV.", "The absorption at 589 nm is rough: near that height above the edge, a sum on this k-mesh without the coupling can give over three times the converged absorption. The absorption that is given below without the coupling is the converged one.", "The polarisations' onsets lie close together: their spread, from where one reaches 1 per μm to where all do, is 0.01 eV.", "Up to 9 eV, the mean ε₂, smoothed by 0.1 eV, has peaks of 9.2 at 2.6 eV and 13 at 4.0 eV.", "Light of 589 nm lies above the direct gap, so the index there is the real part of a complex one, which we haven't tested and which can change fast with the wavelength. The mean index rises by 0.2416 from 656 to 486 nm, for an Abbe number of 12.1, which doesn't count, since the crystal absorbs at or near those wavelengths.", "Sunlight (AM1.5G) offers 28.5 mA/cm² above the band gap of 1.51 eV, of which a film 500 nm thick on a mirror, with no reflection at its front, absorbs 16.9 by direct transitions. With only the radiative loss of a perfect absorber with that gap, a film's efficiency would be 18.7%.", "Without the coupling, by the same functional and shift, absorption would reach 1 per μm at 2.26 eV, which is 0.52 eV above its band gap of 1.74 eV; at 589 nm the absorption would be 0.14 per μm and the index 3.47; a film's efficiency would be 14.2%.", "The remaining notes are on the crystal's structure and ground state.", "The crystal's relaxation moved far from the starting structure.", "The ground state's band edges weren't searched for again with spin–orbit coupling, so its gap with that may be too wide."]}, "run_times": {"this_property": ["r²SCAN single point, 2 runs (40 atoms): 22 s (16 k-points) and 88 s (49 k-points) on 4 vCPUs (Intel Xeon).", "r²SCAN single point with band energies, 3 runs (40 atoms, 16 k-points): from 45 s (bands at 19 k-points) to 98 s (bands at 18 k-points) on 4 vCPUs, summing to 3.1 min.", "HSE06 single point with band energies (40 atoms, 16 k-points, bands at 2 k-points): 88 s on 32 vCPUs (AMD EPYC).", "r²SCAN+SOC single point with band energies (40 atoms, 16 k-points, with a search for the band edges over many further k-points): 5 s on one H100 GPU.", "r²SCAN+SOC single point with independent-particle optics (40 atoms, 16 k-points, 128-point k-mesh for the optics, 924 bands): 10 min on 16 vCPUs (AMD EPYC).", "r²SCAN single point with independent-particle optics, 2 runs (40 atoms, 462 bands): 72 s (25 k-points, k·p interpolation between the k-points) and 89 s (16 k-points, 128-point k-mesh for the optics) on 16 vCPUs (AMD EPYC).", "Together these used 4.5 vCPU-hours and 5 s of an H100."]}}